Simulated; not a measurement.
{"formula": "Na4NiSeO6", "space_group": "C2", "property": "effective masses", "method": {"name": "r²SCAN+U without spin–orbit coupling or phonons, as the bare bands' conductivity masses, averaged over each edge's carriers at 300 K", "program": "The DFT code and BoltzTraP2 26.3.1"}, "notes": ["A carrier's mass is the harmonic mean over directions.", "The distance to the next band is the least at one k-point, among the states within 0.1 eV of the edge.", "The masses are averaged over magnetic domains.", "The moments are held in their order, which a real crystal may have lost at 300 K. Another order, even of nearly the same energy, can halve or double a heavy mass.", "These masses can depend strongly on the U, and with the same U two codes differed by a quarter in one of our tests. Real carriers in such a crystal may hop as small polarons, which are left out.", "The remaining notes are on the crystal's structure and ground state.", "In our tests on oxides of divalent Mn or Ni, the gap in r²SCAN with a U was mostly too narrow, by up to 1.8 eV.", "r²SCAN+U can choose the wrong magnetic order, or give one to a crystal that really has none."], "caution": "Some of these results are doubtful; see the notes after them.", "structure": {"cell": {"a": 5.313, "b": 9.171, "c": 5.564, "beta": 109.24}, "sites": [["Na", "2a", 0, 0, 0], ["Na", "2a", 0, 0.3196, 0], ["Na", "2a", 0, 0.6655, 0], ["Na", "2b", 0, 0.1608, 0.5], ["Ni", "2b", 0, 0.8281, 0.5], ["Se", "2b", 0, 0.4937, 0.5], ["O", "4c", 0.1956, 0.6427, 0.7013], ["O", "4c", 0.2149, 0.4841, 0.3029], ["O", "4c", 0.2261, 0.3567, 0.7024]], "relaxed_in": "r²SCAN+U (U = 2.4 eV on Ni)", "starting_structure": "a calculated one from the Open Quantum Materials Database"}, "values": {"electron_mass_mₑ": 0.53, "electron_masses_by_direction_mₑ": {"at 7° from [101]": 0.49, "along b": 0.54, "at 10° from [10−1]": 0.56}, "electron_density_of_states_mass_mₑ": 0.51, "effective_density_of_conduction_states_at_300_K_per_cm3": 9.2e+18, "distance_to_the_next_conduction_band_of_its_spin_eV": 1.06, "hole_mass_mₑ": 17, "hole_masses_by_direction_mₑ": {"along b": 13, "along a": 14, "normal to the ab plane": 40}, "hole_density_of_states_mass_mₑ": 18, "effective_density_of_valence_states_at_300_K_per_cm3": 1.9e+21, "distance_to_the_next_valence_band_of_its_spin_eV": 0.01}, "ground_state": {"method": "r²SCAN+U", "program": "dft", "energy_above_hull_meV_per_atom": 30, "magnetic_order": "antiferromagnetic"}, "notes_on_the_results": {"notes": ["The magnetic cell is twice as large as the crystal's primitive cell. That folds the bands, so the next band can be the same one, brought from another wavevector."], "on_the_method": {"known_error": "We have no test on magnets or on bands as narrow as its holes', whose masses depend strongly on the functional and the U, and whose real carriers often hop as small polarons."}}, "run_times": {"this_property": ["r²SCAN+U single point with band energies, 6 runs (24 atoms, 144 k-points, spin-polarised): from 48 s (bands at 114 k-points) to 3.4 min (bands at 320 k-points) on 16 vCPUs (Intel Xeon), summing to 12 min.", "BoltzTraP2, band interpolation and Boltzmann transport (24 atoms, 8 bands, 611 irreducible k-points): 8 s on 4 vCPUs (Intel Xeon).", "Together these used 3.3 vCPU-hours."]}}